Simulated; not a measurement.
{"formula": "Zr5Zn4Al", "space_group": "P4/mmm", "property": "orbital make-up of the electronic states", "method": {"name": "r²SCAN, with Löwdin's projections of the states", "program": "our DFT code", "known_error": "In our tests on 61 crystals, our DFT code and VASP agreed within 0.05 eV on a centre and 1 point on a share nine times in ten, but another choice of orbitals often changes a share by 10 to 60% of itself, and typically moves a centre by 0.1 eV, or by 0.3 for an early metal's d and 0.7 for a metal's p."}, "notes": ["Our DFT code projects the states on free atoms' orbitals, made orthogonal by Löwdin's method, and our own script averages over energy, so counts and shares are approximate.", "A shell's centre is the mean energy of the middle 80% of its filled states, over all its element's atoms, and its marks are the means around their 10% and 90% points. Its count includes its share of the bonds, so a formally empty shell has one too.", "In our tests against measurement (in arXiv:1505.05245 and arXiv:2007.11150), r²SCAN put the d states of Zn and Cd 1.6 to 3.2 eV too high.", "Energies are from the Fermi level, and states are counted down to −17 eV. A shell may have gaps between its marks, so its centre is a mean and needn't be a level. Weight in a distant band can pull a mark far out, and the centre too.", "Densities of states are of both spins, and are converged to about 5%, except beside narrow peaks and in dips. Those at the Fermi level are averaged over about 0.1 eV, so beside a steep edge they take in its tail.", "The rest of the states lies in shells that aren't named, such as most elements' outer s, or in no orbital, as between the atoms. Most metals' empty p shells aren't projected on, so their neighbours' counts and shares take in part of that weight."], "values": {"filled_shells": {"Zr 4d": {"electrons_per_atom": 3.5, "centre_eV": -1.94, "lower_mark_eV": -5.1, "upper_mark_eV": -0.5}, "Zn 3d": {"electrons_per_atom": 9.9, "centre_eV": -7.49, "lower_mark_eV": -7.7, "upper_mark_eV": -7.3}, "Al 3p": {"electrons_per_atom": 2.3, "centre_eV": -2.8, "lower_mark_eV": -5.9, "upper_mark_eV": -1.1}}, "states_at_the_fermi_level_per_eV_per_atom": 0.44, "mean_states_per_eV_per_atom_in_ranges_from_the_fermi_level": {"−1.5 to 0 eV": 0.69, "−0.3 to 0 eV": 0.29, "0 to 0.3 eV": 0.65, "0 to 1.5 eV": 0.81}, "shares_at_the_fermi_level_percent": {"Zr 4d": 83, "Al 3p": 2, "Zn 3d": 1, "the rest": 14}, "states_at_the_fermi_level_per_eV_per_atom_of_its_element": {"Zr 4d": 0.72, "Zn 3d": 0.009, "Al 3p": 0.1}}, "structure": {"cell": {"a": 3.279, "c": 17.246}, "sites": [["Zr", "1a", 0, 0, 0], ["Zr", "2g", 0, 0, 0.1961], ["Zr", "2g", 0, 0, 0.3941], ["Zn", "2h", 0.5, 0.5, 0.0978], ["Zn", "2h", 0.5, 0.5, 0.2928], ["Al", "1d", 0.5, 0.5, 0.5]], "relaxed_in": "r²SCAN", "starting_structure": "a calculated one from the Alexandria database"}, "ground_state": {"method": "r²SCAN", "program": "our DFT code", "energy_above_hull_meV_per_atom": 39, "magnetic_order": "none"}, "notes_on_the_results": {"notes": ["Within 1.5 eV of the Fermi level the density of states, per eV and atom and averaged over about 0.1 eV, is highest (1.05) at −1.00 eV. It stays above half of that from −2.63 to −0.48 eV, which reaches beyond those 1.5 eV. Within 1.5 eV of the Fermi level it is lowest (0.24) at −0.20 eV."]}, "run_times": {"this_property": ["Our DFT code, r²SCAN single point with density of states (10 atoms, 363 k-points, 1,600-point k-mesh for the density of states): 19 s on 16 vCPUs (AMD EPYC)."]}}